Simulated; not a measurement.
{"series": "Wet etching of Si(OH)₃–H, with 3 further water molecules", "what_changes": "the etchant", "about": "These values are gathered from the members' own records, and the series may have further members that aren't given here. A pair of members is compared in the methods that have both. The methods disagree on it if two put it in opposite orders, each by more than any stated margin, and it's otherwise too close to tell if one is within that margin. Signs are counted likewise. A percentage is null where the mean size is within the margin. Agreement between methods doesn't show that they're right.", "quantities": [{"quantity": "the free-energy barrier at 25 °C, in kJ/mol, as the largest rise from the separate reactants, their complex or an intermediate", "methods_and_checks": ["Each cluster is a free molecule, whose name gives the bond that breaks after a dash, or as atoms 1 and 2 of its SMILES, and one step's rate isn't a film's etch rate. The functionals' values are def2-TZVPD single points by PySCF 2.15.1, in SMD water unless another continuum is named, on B3LYP-D4's structures, which a learned potential proposed, and with B3LYP-D4's vibrations. Any CCSD(T) is Psi4 1.11's DLPNO, with MP2's correction to the basis limit and ωB97M-V's solvation. The separate reactants are the cluster alone, and the etchant with its waters, each at 1 mol/L but for water, which is pure. Every method's barrier is along the path whose top is the lowest found by ωB97M-V, though it may start from a minimum beside that path, and every method's highest free energy is on that same path, which needn't be the lowest by the other methods. These calculations missed their check against measurements. ωB97M-V's barriers are 13 kJ/mol (17%) off on average for molecules in water, and order 49 of 53 clearly different pairs rightly, but its differences are about as far off as the measured ones are large. Against films' etch rates it's 27 kJ/mol (30%) off for Si, Ge and their compounds, and 44 (54%) too low for metals' oxides. It orders only 24 of 35 clear pairs of films rightly, and wrongly makes nitride faster than silica in dilute HF, and Ge slower than Si in H₂O₂.", {"for": ["OH⁻", "H₃O⁺ (hydrolysis)", "water, helped by H₃PO₄", "water, helped by NH₃", "OH⁻ with N(CH₃)₄⁺"], "about": "Water's own path also runs in such a bath, so a barrier above water's doesn't mean that this etchant slows the step."}, {"for": ["H₃O⁺ (hydrolysis)"], "about": "H₃O⁺ has to stay beside the bond, and one of its own few waters attacks, so its barrier is probably higher than in a bath. "}, {"for": ["HF with H₃O⁺", "F⁻ with NH₄⁺", "HF₂⁻ with NH₄⁺", "OH⁻ with N(CH₃)₄⁺", "H₂O₂ with HF, as an oxidant", "H₂O₂ with F⁻, as an oxidant", "H₂O₂ with NH₃, as an oxidant", "H₂O₂ with HCl, as an oxidant", "peracetic acid with HF, as an oxidant", "H₂SO₅, as an oxidant"], "about": "The etchant's parts start together, and the cost of bringing them together from a dilute bath is left out."}, {"for": ["H₂O₂, as an oxidant", "HO₂⁻, as an oxidant", "peracetic acid, as an oxidant", "H₂O₂ with HF, as an oxidant", "H₂O₂ with F⁻, as an oxidant", "H₂O₂ with NH₃, as an oxidant", "H₂O₂ with HCl, as an oxidant", "peracetic acid with HF, as an oxidant", "H₂SO₅, as an oxidant"], "about": "In our oxidations by peroxides, ωB97M-V is on average 14 kJ/mol (about 12% of the barrier) above CCSD(T) at 100 highest saddles whose O–O is over 1.7 Å, by up to 49, but on average level with it at 292 shorter ones. So a barrier with a long O–O is probably too high, and its choice between two mechanisms with unlike O–O lengths is unreliable."}, {"for": ["H₂O₂, as an oxidant", "HO₂⁻, as an oxidant", "peracetic acid, as an oxidant", "H₂O₂ with HF, as an oxidant", "H₂O₂ with F⁻, as an oxidant", "H₂O₂ with NH₃, as an oxidant", "H₂O₂ with HCl, as an oxidant", "peracetic acid with HF, as an oxidant", "H₂SO₅, as an oxidant", "ClO⁻, as an oxidant"], "about": "The products' complex is the lowest oxidised form that was found, which may lie further steps beyond the last saddle."}, {"for": ["ClO⁻, as an oxidant"], "about": "The search sought only the transfer of the oxidant's O, and not of its Cl, which may be much faster."}], "members": [{"member": "water", "note": "Associative.", "ωB97M-V": 105.9, "PBE0-D3(BJ)": 94.7, "r²SCAN-D4": 80.7, "LC-ωPBE-D3(BJ)": 105.9, "CCSD(T)": 114.4, "ωB97M-V in C-PCM": 109.5}, {"member": "OH⁻", "note": "Associative.", "ωB97M-V": 49.8, "PBE0-D3(BJ)": 51.2, "r²SCAN-D4": 51.0, "LC-ωPBE-D3(BJ)": 52.0, "CCSD(T)": 56.6, "ωB97M-V in C-PCM": 46.4}, {"member": "H₃O⁺ (hydrolysis)", "note": "Associative. Its record lists a doubt.", "PBE0-D3(BJ)": 113.9, "r²SCAN-D4": 99.6, "LC-ωPBE-D3(BJ)": 122.7, "CCSD(T)": 127.7, "ωB97M-V in C-PCM": 123.6}, {"member": "HF", "note": "Associative.", "ωB97M-V": 72.1, "PBE0-D3(BJ)": 65.7, "r²SCAN-D4": 50.8, "LC-ωPBE-D3(BJ)": 75.8, "CCSD(T)": 77.0, "ωB97M-V in C-PCM": 77.9}, {"member": "F⁻", "note": "Associative.", "ωB97M-V": 73.9, "PBE0-D3(BJ)": 66.4, "r²SCAN-D4": 55.9, "LC-ωPBE-D3(BJ)": 83.2, "CCSD(T)": 80.9, "ωB97M-V in C-PCM": 67.7}, {"member": "HF₂⁻", "note": "Associative.", "ωB97M-V": 65.9, "PBE0-D3(BJ)": 60.8, "r²SCAN-D4": 43.4, "LC-ωPBE-D3(BJ)": 73.7, "CCSD(T)": 73.6, "ωB97M-V in C-PCM": 61.8}, {"member": "HF with H₃O⁺", "note": "Associative. Its zero leaves out the coming together of HF and H₃O⁺ from a dilute bath, whose free energy is +21 kJ/mol by ωB97M-V at 1 mol/L, from three waters round each.", "ωB97M-V": 72.9, "PBE0-D3(BJ)": 69.8, "r²SCAN-D4": 59.9, "LC-ωPBE-D3(BJ)": 77.5, "CCSD(T)": 77.3, "ωB97M-V in C-PCM": 75.4}, {"member": "F⁻ with NH₄⁺", "note": "Associative. Its zero leaves out the coming together of F⁻ and NH₄⁺ from a dilute bath, whose free energy is −6 kJ/mol by ωB97M-V at 1 mol/L, from three waters round each.", "ωB97M-V": 88.1, "PBE0-D3(BJ)": 79.2, "r²SCAN-D4": 66.0, "LC-ωPBE-D3(BJ)": 96.0, "CCSD(T)": 93.3, "ωB97M-V in C-PCM": 78.6}, {"member": "HF₂⁻ with NH₄⁺", "note": "Associative. Its zero leaves out the coming together of HF₂⁻ and NH₄⁺ from a dilute bath, whose free energy is +11 kJ/mol by ωB97M-V at 1 mol/L, from three waters round each.", "ωB97M-V": 60.9, "PBE0-D3(BJ)": 56.7, "r²SCAN-D4": 48.4, "LC-ωPBE-D3(BJ)": 67.7, "CCSD(T)": 65.8, "ωB97M-V in C-PCM": 60.9}, {"member": "water, helped by H₃PO₄", "note": "Associative.", "ωB97M-V": 105.2, "PBE0-D3(BJ)": 93.0, "r²SCAN-D4": 79.9, "LC-ωPBE-D3(BJ)": 100.6, "ωB97M-V in C-PCM": 109.4}, {"member": "water, helped by NH₃", "note": "Associative.", "ωB97M-V": 76.8, "PBE0-D3(BJ)": 69.7, "r²SCAN-D4": 63.0, "LC-ωPBE-D3(BJ)": 78.3, "CCSD(T)": 90.7, "ωB97M-V in C-PCM": 81.7}, {"member": "OH⁻ with N(CH₃)₄⁺", "note": "Associative. Its zero leaves out the coming together of C₄H₁₂N⁺ and OH⁻ from a dilute bath, whose free energy is +6 kJ/mol by ωB97M-V at 1 mol/L, from three waters round each. Its record lists a doubt.", "ωB97M-V": 51.3, "PBE0-D3(BJ)": 56.4, "r²SCAN-D4": 54.9, "LC-ωPBE-D3(BJ)": 55.6, "ωB97M-V in C-PCM": 51.7}, {"member": "NH₂O⁻", "note": "Associative.", "ωB97M-V": 65.0, "PBE0-D3(BJ)": 69.9, "r²SCAN-D4": 64.3, "LC-ωPBE-D3(BJ)": 70.4, "CCSD(T)": 75.2, "ωB97M-V in C-PCM": 68.4}, {"member": "H₂O₂, as an oxidant", "note": "Oxidation in several steps.", "ωB97M-V": 128.3, "PBE0-D3(BJ)": 104.2, "r²SCAN-D4": 65.4, "LC-ωPBE-D3(BJ)": 145.6, "CCSD(T)": 126.2, "ωB97M-V in C-PCM": 129.9}, {"member": "HO₂⁻, as an oxidant", "note": "Oxidation in several steps.", "ωB97M-V": 69.1, "PBE0-D3(BJ)": 54.4, "r²SCAN-D4": 29.4, "LC-ωPBE-D3(BJ)": 93.9, "CCSD(T)": 54.6, "ωB97M-V in C-PCM": 62.7}, {"member": "peracetic acid, as an oxidant", "note": "Oxidation in several steps.", "ωB97M-V": 103.0, "PBE0-D3(BJ)": 82.3, "r²SCAN-D4": 54.3, "LC-ωPBE-D3(BJ)": 121.2, "ωB97M-V in C-PCM": 111.2}, {"member": "H₂O₂ with HF, as an oxidant", "note": "Oxidation in several steps. Its zero leaves out the coming together of HF and H₂O₂ from a dilute bath, whose free energy is +10 kJ/mol by ωB97M-V at 1 mol/L, from three waters round each. Its record lists a doubt.", "ωB97M-V": 119.6, "PBE0-D3(BJ)": 96.2, "r²SCAN-D4": 63.6, "LC-ωPBE-D3(BJ)": 133.8, "CCSD(T)": 117.6, "ωB97M-V in C-PCM": 118.8}, {"member": "H₂O₂ with F⁻, as an oxidant", "note": "Oxidation in several steps. Its zero leaves out the coming together of F⁻ and H₂O₂ from a dilute bath, whose free energy is −6 kJ/mol by ωB97M-V at 1 mol/L, from three waters round each.", "ωB97M-V": 119.9, "PBE0-D3(BJ)": 96.8, "r²SCAN-D4": 74.1, "LC-ωPBE-D3(BJ)": 142.4, "CCSD(T)": 108.9, "ωB97M-V in C-PCM": 103.4}, {"member": "H₂O₂ with NH₃, as an oxidant", "note": "Oxidation in several steps. Its zero leaves out the coming together of NH₃ and H₂O₂ from a dilute bath, whose free energy is +3 kJ/mol by ωB97M-V at 1 mol/L, from three waters round each.", "ωB97M-V": 85.9, "PBE0-D3(BJ)": 68.0, "r²SCAN-D4": 39.8, "LC-ωPBE-D3(BJ)": 107.1, "CCSD(T)": 76.7, "ωB97M-V in C-PCM": 86.6}, {"member": "H₂O₂ with HCl, as an oxidant", "note": "Oxidation in several steps. Its zero leaves out the coming together of Cl⁻, H₃O⁺ and H₂O₂ from a dilute bath, whose free energy is +42 kJ/mol by ωB97M-V at 1 mol/L, from three waters round each.", "ωB97M-V": 111.8, "PBE0-D3(BJ)": 95.8, "r²SCAN-D4": 63.8, "LC-ωPBE-D3(BJ)": 126.4, "CCSD(T)": 107.3, "ωB97M-V in C-PCM": 105.4}, {"member": "peracetic acid with HF, as an oxidant", "note": "Oxidation in several steps. Its zero leaves out the coming together of C₂H₄O₃ and HF from a dilute bath, whose free energy is +7 kJ/mol by ωB97M-V at 1 mol/L, from three waters round each.", "ωB97M-V": 103.3, "PBE0-D3(BJ)": 80.2, "r²SCAN-D4": 53.4, "LC-ωPBE-D3(BJ)": 119.0, "ωB97M-V in C-PCM": 108.2}, {"member": "H₂SO₅, as an oxidant", "note": "Oxidation in several steps. Its zero leaves out the coming together of HSO₅⁻ and H₃O⁺ from a dilute bath, whose free energy is +20 kJ/mol by ωB97M-V at 1 mol/L, from three waters round each.", "ωB97M-V": 100.1, "PBE0-D3(BJ)": 77.4, "r²SCAN-D4": 47.7, "LC-ωPBE-D3(BJ)": 111.7, "ωB97M-V in C-PCM": 100.6}, {"member": "ClO⁻, as an oxidant", "note": "Oxidation in several steps.", "ωB97M-V": 72.5, "PBE0-D3(BJ)": 57.2, "r²SCAN-D4": 30.8, "LC-ωPBE-D3(BJ)": 96.0, "CCSD(T)": 70.3, "ωB97M-V in C-PCM": 67.7}]}, {"quantity": "the path's highest free energy above the separate reactants at 25 °C, in kJ/mol", "methods_and_checks": ["Each cluster is a free molecule, whose name gives the bond that breaks after a dash, or as atoms 1 and 2 of its SMILES, and one step's rate isn't a film's etch rate. The functionals' values are def2-TZVPD single points by PySCF 2.15.1, in SMD water unless another continuum is named, on B3LYP-D4's structures, which a learned potential proposed, and with B3LYP-D4's vibrations. Any CCSD(T) is Psi4 1.11's DLPNO, with MP2's correction to the basis limit and ωB97M-V's solvation. The separate reactants are the cluster alone, and the etchant with its waters, each at 1 mol/L but for water, which is pure. Every method's barrier is along the path whose top is the lowest found by ωB97M-V, though it may start from a minimum beside that path, and every method's highest free energy is on that same path, which needn't be the lowest by the other methods. These calculations missed their check against measurements. ωB97M-V's barriers are 13 kJ/mol (17%) off on average for molecules in water, and order 49 of 53 clearly different pairs rightly, but its differences are about as far off as the measured ones are large. Against films' etch rates it's 27 kJ/mol (30%) off for Si, Ge and their compounds, and 44 (54%) too low for metals' oxides. It orders only 24 of 35 clear pairs of films rightly, and wrongly makes nitride faster than silica in dilute HF, and Ge slower than Si in H₂O₂.", {"for": ["OH⁻", "H₃O⁺ (hydrolysis)", "water, helped by H₃PO₄", "water, helped by NH₃", "OH⁻ with N(CH₃)₄⁺"], "about": "Water's own path also runs in such a bath, so a barrier above water's doesn't mean that this etchant slows the step."}, {"for": ["H₃O⁺ (hydrolysis)"], "about": "H₃O⁺ has to stay beside the bond, and one of its own few waters attacks, so its barrier is probably higher than in a bath. "}, {"for": ["HF with H₃O⁺", "F⁻ with NH₄⁺", "HF₂⁻ with NH₄⁺", "OH⁻ with N(CH₃)₄⁺", "H₂O₂ with HF, as an oxidant", "H₂O₂ with F⁻, as an oxidant", "H₂O₂ with NH₃, as an oxidant", "H₂O₂ with HCl, as an oxidant", "peracetic acid with HF, as an oxidant", "H₂SO₅, as an oxidant"], "about": "The etchant's parts start together, and the cost of bringing them together from a dilute bath is left out."}, {"for": ["H₂O₂, as an oxidant", "HO₂⁻, as an oxidant", "peracetic acid, as an oxidant", "H₂O₂ with HF, as an oxidant", "H₂O₂ with F⁻, as an oxidant", "H₂O₂ with NH₃, as an oxidant", "H₂O₂ with HCl, as an oxidant", "peracetic acid with HF, as an oxidant", "H₂SO₅, as an oxidant"], "about": "In our oxidations by peroxides, ωB97M-V is on average 14 kJ/mol (about 12% of the barrier) above CCSD(T) at 100 highest saddles whose O–O is over 1.7 Å, by up to 49, but on average level with it at 292 shorter ones. So a barrier with a long O–O is probably too high, and its choice between two mechanisms with unlike O–O lengths is unreliable."}, {"for": ["H₂O₂, as an oxidant", "HO₂⁻, as an oxidant", "peracetic acid, as an oxidant", "H₂O₂ with HF, as an oxidant", "H₂O₂ with F⁻, as an oxidant", "H₂O₂ with NH₃, as an oxidant", "H₂O₂ with HCl, as an oxidant", "peracetic acid with HF, as an oxidant", "H₂SO₅, as an oxidant", "ClO⁻, as an oxidant"], "about": "The products' complex is the lowest oxidised form that was found, which may lie further steps beyond the last saddle."}, {"for": ["ClO⁻, as an oxidant"], "about": "The search sought only the transfer of the oxidant's O, and not of its Cl, which may be much faster."}], "members": [{"member": "water", "ωB97M-V": 105.9, "PBE0-D3(BJ)": 94.7, "r²SCAN-D4": 80.7, "LC-ωPBE-D3(BJ)": 105.9, "CCSD(T)": 114.4, "ωB97M-V in C-PCM": 109.5}, {"member": "OH⁻", "ωB97M-V": 41.3, "PBE0-D3(BJ)": 42.2, "r²SCAN-D4": 36.3, "LC-ωPBE-D3(BJ)": 50.9, "CCSD(T)": 49.2, "ωB97M-V in C-PCM": 34.4}, {"member": "H₃O⁺ (hydrolysis)", "PBE0-D3(BJ)": 113.9, "r²SCAN-D4": 99.6, "LC-ωPBE-D3(BJ)": 122.7, "CCSD(T)": 127.7, "ωB97M-V in C-PCM": 123.6}, {"member": "HF", "ωB97M-V": 72.1, "PBE0-D3(BJ)": 65.7, "r²SCAN-D4": 50.8, "LC-ωPBE-D3(BJ)": 75.8, "CCSD(T)": 77.0, "ωB97M-V in C-PCM": 77.9}, {"member": "F⁻", "ωB97M-V": 73.9, "PBE0-D3(BJ)": 66.4, "r²SCAN-D4": 55.9, "LC-ωPBE-D3(BJ)": 83.2, "CCSD(T)": 80.9, "ωB97M-V in C-PCM": 67.7}, {"member": "HF₂⁻", "ωB97M-V": 65.9, "PBE0-D3(BJ)": 60.8, "r²SCAN-D4": 43.4, "LC-ωPBE-D3(BJ)": 73.7, "CCSD(T)": 73.6, "ωB97M-V in C-PCM": 61.8}, {"member": "HF with H₃O⁺", "ωB97M-V": 72.9, "PBE0-D3(BJ)": 69.8, "r²SCAN-D4": 59.9, "LC-ωPBE-D3(BJ)": 77.5, "CCSD(T)": 77.3, "ωB97M-V in C-PCM": 75.4}, {"member": "F⁻ with NH₄⁺", "ωB97M-V": 88.1, "PBE0-D3(BJ)": 79.2, "r²SCAN-D4": 66.0, "LC-ωPBE-D3(BJ)": 96.0, "CCSD(T)": 93.3, "ωB97M-V in C-PCM": 78.6}, {"member": "HF₂⁻ with NH₄⁺", "ωB97M-V": 60.9, "PBE0-D3(BJ)": 56.7, "r²SCAN-D4": 47.7, "LC-ωPBE-D3(BJ)": 67.7, "CCSD(T)": 65.8, "ωB97M-V in C-PCM": 60.9}, {"member": "water, helped by H₃PO₄", "ωB97M-V": 105.2, "PBE0-D3(BJ)": 93.0, "r²SCAN-D4": 79.9, "LC-ωPBE-D3(BJ)": 100.6, "ωB97M-V in C-PCM": 109.4}, {"member": "water, helped by NH₃", "ωB97M-V": 76.8, "PBE0-D3(BJ)": 69.7, "r²SCAN-D4": 63.0, "LC-ωPBE-D3(BJ)": 78.3, "CCSD(T)": 90.7, "ωB97M-V in C-PCM": 81.7}, {"member": "OH⁻ with N(CH₃)₄⁺", "ωB97M-V": 32.2, "PBE0-D3(BJ)": 34.7, "r²SCAN-D4": 29.2, "LC-ωPBE-D3(BJ)": 41.1, "ωB97M-V in C-PCM": 24.6}, {"member": "NH₂O⁻", "ωB97M-V": 44.6, "PBE0-D3(BJ)": 44.0, "r²SCAN-D4": 38.1, "LC-ωPBE-D3(BJ)": 51.7, "CCSD(T)": 55.2, "ωB97M-V in C-PCM": 40.5}, {"member": "H₂O₂, as an oxidant", "ωB97M-V": 128.3, "PBE0-D3(BJ)": 104.2, "r²SCAN-D4": 65.4, "LC-ωPBE-D3(BJ)": 145.6, "CCSD(T)": 126.2, "ωB97M-V in C-PCM": 129.9}, {"member": "HO₂⁻, as an oxidant", "ωB97M-V": 69.1, "PBE0-D3(BJ)": 52.1, "r²SCAN-D4": 23.8, "LC-ωPBE-D3(BJ)": 93.9, "CCSD(T)": 54.6, "ωB97M-V in C-PCM": 59.3}, {"member": "peracetic acid, as an oxidant", "ωB97M-V": 103.0, "PBE0-D3(BJ)": 82.3, "r²SCAN-D4": 54.3, "LC-ωPBE-D3(BJ)": 121.2, "ωB97M-V in C-PCM": 111.2}, {"member": "H₂O₂ with HF, as an oxidant", "ωB97M-V": 119.6, "PBE0-D3(BJ)": 96.2, "r²SCAN-D4": 63.6, "LC-ωPBE-D3(BJ)": 133.8, "CCSD(T)": 117.6, "ωB97M-V in C-PCM": 118.8}, {"member": "H₂O₂ with F⁻, as an oxidant", "ωB97M-V": 119.9, "PBE0-D3(BJ)": 96.8, "r²SCAN-D4": 74.1, "LC-ωPBE-D3(BJ)": 142.4, "CCSD(T)": 108.9, "ωB97M-V in C-PCM": 103.4}, {"member": "H₂O₂ with NH₃, as an oxidant", "ωB97M-V": 85.9, "PBE0-D3(BJ)": 68.0, "r²SCAN-D4": 39.8, "LC-ωPBE-D3(BJ)": 107.1, "CCSD(T)": 76.7, "ωB97M-V in C-PCM": 86.6}, {"member": "H₂O₂ with HCl, as an oxidant", "ωB97M-V": 111.8, "PBE0-D3(BJ)": 95.8, "r²SCAN-D4": 63.8, "LC-ωPBE-D3(BJ)": 126.4, "CCSD(T)": 107.3, "ωB97M-V in C-PCM": 105.4}, {"member": "peracetic acid with HF, as an oxidant", "ωB97M-V": 103.3, "PBE0-D3(BJ)": 80.2, "r²SCAN-D4": 53.4, "LC-ωPBE-D3(BJ)": 119.0, "ωB97M-V in C-PCM": 108.2}, {"member": "H₂SO₅, as an oxidant", "ωB97M-V": 100.1, "PBE0-D3(BJ)": 77.4, "r²SCAN-D4": 47.7, "LC-ωPBE-D3(BJ)": 111.7, "ωB97M-V in C-PCM": 100.6}, {"member": "ClO⁻, as an oxidant", "ωB97M-V": 72.5, "PBE0-D3(BJ)": 57.2, "r²SCAN-D4": 29.6, "LC-ωPBE-D3(BJ)": 96.0, "CCSD(T)": 70.3, "ωB97M-V in C-PCM": 67.7}]}, {"quantity": "the free energy of the whole reaction with the neutral reagent, between separate molecules with no explicit water at 25 °C, in kJ/mol", "methods_and_checks": ["Each cluster is a free molecule, whose name gives the bond that breaks after a dash, or as atoms 1 and 2 of its SMILES, and one step's rate isn't a film's etch rate. The functionals' values are def2-TZVPD single points by PySCF 2.15.1, in SMD water unless another continuum is named, on B3LYP-D4's structures, which a learned potential proposed, and with B3LYP-D4's vibrations. Any CCSD(T) is Psi4 1.11's DLPNO, with MP2's correction to the basis limit and ωB97M-V's solvation. The separate reactants are the cluster alone, and the etchant with its waters, each at 1 mol/L but for water, which is pure.", "Against eight measured equilibria, ωB97M-V's net reactions are 28 kJ/mol (109%) too favourable for the four in which HF replaces a borate's OH, and 6 (47%) off on average for the rest.", {"for": ["HF"], "about": "Against the NBS tables (Wagman et al., J. Phys. Chem. Ref. Data 11, Suppl. 2, 1982), ωB97M-V in SMD hydrates a lone HF 14 kJ/mol (43%) too weakly, and a water 4 kJ/mol (16%) too strongly, which by itself makes the side with HF too high."}], "members": [{"member": "water", "ωB97M-V": -88.4, "PBE0-D3(BJ)": -81.8, "r²SCAN-D4": -95.5, "LC-ωPBE-D3(BJ)": -84.6, "CCSD(T)": -87.6, "ωB97M-V in C-PCM": -95.7}, {"member": "HF", "ωB97M-V": -122.5, "PBE0-D3(BJ)": -114.7, "r²SCAN-D4": -131.7, "LC-ωPBE-D3(BJ)": -117.7, "CCSD(T)": -122.8, "ωB97M-V in C-PCM": -127.5}, {"member": "H₂O₂, as an oxidant", "ωB97M-V": -445.9, "PBE0-D3(BJ)": -440.1, "r²SCAN-D4": -444.7, "LC-ωPBE-D3(BJ)": -446.7, "CCSD(T)": -458.0, "ωB97M-V in C-PCM": -443.3}, {"member": "peracetic acid, as an oxidant", "ωB97M-V": -449.2, "PBE0-D3(BJ)": -441.1, "r²SCAN-D4": -438.6, "LC-ωPBE-D3(BJ)": -451.0, "CCSD(T)": -458.6, "ωB97M-V in C-PCM": -444.7}, {"member": "H₂SO₅, as an oxidant", "ωB97M-V": -468.1, "PBE0-D3(BJ)": -462.2, "r²SCAN-D4": -459.3, "LC-ωPBE-D3(BJ)": -472.4, "CCSD(T)": -477.8, "ωB97M-V in C-PCM": -464.5}], "agreement": {"margin": 4.0, "all methods": {"on_each_member's_sign": {"agree": 5, "disagree": 0}, "on_each_pair's_order": {"agree": 9, "disagree": 1}}, "PBE0-D3(BJ) against ωB97M-V": {"on_each_member's_sign": {"agree": 5, "disagree": 0}, "on_each_pair's_order": {"agree": 9, "disagree": 0, "too_close_to_tell": 1}, "mean_difference": 6.84, "mean_absolute_difference_as_percent_of_the_mean_size": 2.2, "mean_absolute_difference_in_changes_between_members_as_percent_of_their_mean_size": 0.6}, "r²SCAN-D4 against ωB97M-V": {"on_each_member's_sign": {"agree": 5, "disagree": 0}, "on_each_pair's_order": {"agree": 9, "disagree": 0, "too_close_to_tell": 1}, "mean_difference": 0.86, "mean_absolute_difference_as_percent_of_the_mean_size": 2.3, "mean_absolute_difference_in_changes_between_members_as_percent_of_their_mean_size": 5.1}, "LC-ωPBE-D3(BJ) against ωB97M-V": {"on_each_member's_sign": {"agree": 5, "disagree": 0}, "on_each_pair's_order": {"agree": 9, "disagree": 0, "too_close_to_tell": 1}, "mean_difference": 0.34, "mean_absolute_difference_as_percent_of_the_mean_size": 1.0, "mean_absolute_difference_in_changes_between_members_as_percent_of_their_mean_size": 2.2}, "CCSD(T) against ωB97M-V": {"on_each_member's_sign": {"agree": 5, "disagree": 0}, "on_each_pair's_order": {"agree": 9, "disagree": 0, "too_close_to_tell": 1}, "mean_difference": -6.14, "mean_absolute_difference_as_percent_of_the_mean_size": 2.1, "mean_absolute_difference_in_changes_between_members_as_percent_of_their_mean_size": 3.2}, "ωB97M-V in C-PCM against ωB97M-V": {"on_each_member's_sign": {"agree": 5, "disagree": 0}, "on_each_pair's_order": {"agree": 9, "disagree": 0, "too_close_to_tell": 1}, "mean_difference": -0.32, "mean_absolute_difference_as_percent_of_the_mean_size": 1.5, "mean_absolute_difference_in_changes_between_members_as_percent_of_their_mean_size": 3.0}}}]}